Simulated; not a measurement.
{"formula": "RbBi(SeO4)2", "space_group": "R-3", "property": "orbital make-up of the electronic states", "method": {"name": "r²SCAN, with Löwdin's projections of the states", "program": "our DFT code", "known_error": "In our tests on 61 crystals, our DFT code and VASP agreed within 0.05 eV on a centre and 1 point on a share nine times in ten, but another choice of orbitals often changes a share by 10 to 60% of itself, and typically moves a centre by 0.1 eV, or by 0.3 for an early metal's d and 0.7 for a metal's p."}, "notes": ["Our DFT code projects the states on free atoms' orbitals, made orthogonal by Löwdin's method, and our own script averages over energy, so counts and shares are approximate.", "A shell's centre is the mean energy of the middle 80% of its filled states, over all its element's atoms, and its marks are the means around their 10% and 90% points. Its count includes its share of the bonds, so a formally empty shell has one too.", "What a shell has below the lowest energy that is counted, as in the 2s bands of N, O and F, is left out, so its count can be short.", "Energies are from the valence-band top, and states are counted down to −12 eV, or −17 for Rb 4p and Bi 6s. A shell may have gaps between its marks, so its centre is a mean and needn't be a level. Weight in a distant band can pull a mark far out, and the centre too.", "The shares of the highest filled and the lowest empty state are means over any states that are degenerate with them. Those within 0.3 eV can differ, since a flatter band nearby can outweigh that state.", "The rest of the states lies in shells that aren't named, such as most elements' outer s, or in no orbital, as between the atoms. At the lowest empty state it is so large that the named shells are a poor description. Most metals' empty p shells aren't projected on, so their neighbours' counts and shares take in part of that weight.", "These states are calculated without spin–orbit coupling, which would split Bi 6p, Rb 4p and Se 4p.", "The remaining notes are on the crystal's structure and ground state.", "With spin–orbit coupling a gap in r²SCAN is usually too narrow, so it needn't be nearer the real one than the gap without."], "values": {"filled_shells": {"Rb 4p": {"electrons_per_atom": 6.0, "centre_eV": -8.11, "lower_mark_eV": -8.2, "upper_mark_eV": -8.0}, "Bi 6s": {"electrons_per_atom": 1.9, "centre_eV": -7.79, "lower_mark_eV": -10.9, "upper_mark_eV": -0.3}, "Bi 6p": {"electrons_per_atom": 1.1, "centre_eV": -4.38, "lower_mark_eV": -8.2, "upper_mark_eV": -2.0}, "Se 4p": {"electrons_per_atom": 1.4, "centre_eV": -5.41, "lower_mark_eV": -6.5, "upper_mark_eV": -3.4}, "O 2p": {"electrons_per_atom": 4.9, "centre_eV": -2.4, "lower_mark_eV": -6.3, "upper_mark_eV": -0.6}}, "shares_within_0.3_eV_of_the_valence_band_top_percent": {"O 2p": 84, "Bi 6s": 13, "the rest": 3}, "shares_within_0.3_eV_of_the_conduction_band_bottom_percent": {"Bi 6p": 31, "O 2p": 29, "Se 4p": 1, "the rest": 39}, "shares_of_the_highest_filled_state_percent": {"O 2p": 84, "Bi 6s": 13, "the rest": 3}, "shares_of_the_lowest_empty_state_percent": {"Bi 6p": 30, "O 2p": 27, "Se 4p": 1, "the rest": 42}}, "structure": {"cell": {"a": 5.299, "c": 24.871}, "sites": [["Rb", "3a", 0, 0, 0], ["Bi", "3b", 0, 0, 0.5], ["Se", "6c", 0, 0, 0.2464], ["O", "6c", 0, 0, 0.3114], ["O", "18f", -0.0042, 0.2918, 0.2231]], "relaxed_in": "r²SCAN", "starting_structure": "a calculated one from the Alexandria database"}, "ground_state": {"method": "r²SCAN", "program": "our DFT code", "energy_above_hull_meV_per_atom": 16, "magnetic_order": "none"}, "notes_on_the_results": {"notes": ["The highest energy at which Rb 4p holds most of the states is −8.01 eV, with no empty range between that and the next filled states.", "The remaining notes are on the crystal's structure and ground state.", "The crystal lies 16 meV per atom above another structure of this formula, one built by analogy with a form of RbLaSe₂O₈, in space group P2_1/c.", "Without spin–orbit coupling, a wide gap in r²SCAN of an oxide of Bi is typically within about 10% of the measured edge of absorption."]}, "run_times": {"this_property": ["Our DFT code, r²SCAN single point with density of states (12 atoms, 6×6×6 k-mesh, 12×12×12 k-mesh for the density of states): 22 s on 16 vCPUs (Intel Xeon)."]}}